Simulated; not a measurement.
{"material": "amorphous Zr₆₇Hf₃₃ oxynitride with 38% N", "family": "amorphous high-κ oxides", "design": {"base": "Zr", "second": "Hf", "second_percent": 33, "third": null, "third_percent": 0, "fourth": null, "fourth_percent": 0, "nitrogen": 38}, "nominal_atomic_percent": {"Hf": 12.31, "N": 23.82, "O": 38.87, "Zr": 24.99}, "method": "The learned potential PET-MAD-S 1.6 cooled 6 melts of about 100 atoms (starting temperature 4300 to 4500 K) at 97 to 300 K/ps, with its pressure corrected to DFT's, to 45% of their starting temperature, and then to 300 K in a few ps. r²SCAN+rVV10 then relaxed each glass's atoms and volume at 0 K. Springs kept the hot anions from pairing. So fast a quench leaves more disorder than a real glass has, and the composition may really crystallise or unmix. VASP then calculated the cells in r²SCAN+rVV10 at one k-point, without spin. A cell counts as relaxed if no force is over 0.15 eV/Å. A learned potential proposes how the ions follow a strain or a field, and directions in which it slides are pinned. That can leave one cell's modulus a fifth too high. The moduli are Voigt's averages, an upper bound. Neighbours are counted within 1.32 times the cation's usual distance to its three nearest anions, and their means are over the cations. The mean bond length averages each kind of bond's median. The formation energy is from the elements' crystals and molecules, whose runs had their own cutoff and k-meshes, with no correction. The electrons' responses are plain r²SCAN's. The spectrum is of independent electrons on a finer mesh, with the empty bands raised by HSE06's shift. Tauc's line is fitted where α is 30,000 to 200,000 per cm, and no gap is given where it ends well below the cells' lowest transitions. The index is at 633 nm, from ε∞ in a finite field, with that spectrum's dispersion.", "check_against_measurements": {"summary": "Against measurements on dense films and bulk glasses of oxides and oxynitrides, this method's mean error, and its root-mean-square error in a change, were: density 1% low and 5% (45 cases); Young's modulus 18% low and 21% (29 cases); index 1% high and 3% (34 cases); dielectric constant κ 3% low and 37% (76 cases); Tauc gap 13% low and 23% (31 cases, and 1 with no value). Over amorphous materials of all sorts, they were 1% high and 2% for 50 bond lengths, and 1% high and 13% for 53 coordination numbers. No formation energy or thermal conductivity was compared.", "properties": {"density": {"bar": "met", "least_change_taken_as_resolved": "12%"}, "Young's modulus": {"bar": "missed, with an error in a change of 21% (23% among films), against a bar of 11% and 64% for predicting no change", "least_change_taken_as_resolved": "26%"}, "refractive index": {"bar": "missed, with an error in a change of 4.1% among films, against a bar of 3.5% and 19% for predicting no change", "least_change_taken_as_resolved": "7%"}, "dielectric constant κ": {"bar": "missed, with an error in a change of 37% (45% among films), against a bar of 15% and 90% for predicting no change", "least_change_taken_as_resolved": "57%"}, "Tauc gap": {"bar": "missed, with an error in a change of 23%, against a bar of 9% and 39% for predicting no change", "least_change_taken_as_resolved": "26%"}, "mean bond length": {"bar": "missed, with an error in a change of 2.7% among films, against a bar of 2% and 22% for predicting no change", "least_change_taken_as_resolved": "4%"}, "mean coordination number": {"bar": "missed, with an error in a change of 13% (15% among films), against a bar of 10% and 69% for predicting no change", "least_change_taken_as_resolved": "17%"}}}, "known_limit": "In the comparison with measurements, five of nine films with much La or Zr had a calculated κ of 1.6 to 1.8 times the measured one, though two of LaLuO₃ had a third too little. So a rise in κ that comes from adding either may not be real.", "density_g_per_cm3": {"mean": 6.934, "standard_error": 0.038, "cells": 6}, "youngs_modulus_gpa": {"mean": 146.859, "standard_error": 3.911, "cells": 6}, "refractive_index": {"mean": 2.468, "standard_error": 0.003, "cells": 4}, "static_dielectric_constant": {"mean": 25.626, "standard_error": 0.627, "cells": 4}, "tauc_gap_ev": {"mean": 3.198, "standard_error": 0.081, "cells": 4}, "mean_coordination": {"mean": 6.027, "standard_error": 0.039, "cells": 6}, "mean_bond_length_angstrom": {"mean": 2.145, "standard_error": 0.003, "cells": 6}, "formation_energy_ev_per_atom": {"mean": -2.864, "standard_error": 0.006, "cells": 6}, "reuss_lower_bound_on_youngs_modulus_gpa": 131.259, "neighbours": {"Hf": {"N": {"number": 2.527, "median_distance_angstrom": 2.13}, "O": {"number": 3.324, "median_distance_angstrom": 2.104}}, "N": {"Hf": {"number": 1.299, "median_distance_angstrom": 2.13}, "Zr": {"number": 2.576, "median_distance_angstrom": 2.173}}, "O": {"Hf": {"number": 1.051, "median_distance_angstrom": 2.104}, "Zr": {"number": 2.359, "median_distance_angstrom": 2.15}}, "Zr": {"N": {"number": 2.457, "median_distance_angstrom": 2.173}, "O": {"number": 3.656, "median_distance_angstrom": 2.15}}}, "spectrum": {"note": "Near and below the gap it includes the defect states that so fast a quench leaves.", "photon_energy_ev": [2.2, 2.7, 3.2, 3.7, 4.2, 4.7, 5.2, 5.7, 6.2], "epsilon_2": [0.0, 0.0, 0.016, 0.523, 1.559, 3.001, 4.459, 5.503, 5.999]}, "notes_on_the_results": {"remarks": ["2 of the 6 melts showed Bragg peaks at first, and ended amorphous only when cooled again, faster.", "HSE06's highest filled and lowest empty levels at Γ, which may be a defect's, lie 3.43, 3.10, 3.36, 3.51 eV apart in the cells. It puts the six levels on each side of the gap 0.83 eV further apart, on average, than r²SCAN does.", "Tauc's line is fitted to the cells' mean r²SCAN spectrum of independent electrons, raised by that much, where α is 30,000 to 200,000 cm⁻¹. α first reaches 10,000 cm⁻¹ at 3.50 eV and 100,000 cm⁻¹ at 4.15 eV.", "The cells' own indices are 2.475, 2.471, 2.461, 2.465, and those cells' mean density is 6.930 g/cm³."]}, "run_times": ["melt and quench on the learned potential PET-MAD-S 1.6 (with VASP's single points, to correct its pressure), 6 runs (99 to 102 atoms): 8,343 to 12,632 s each on 4 vCPUs (AMD EPYC).", "r²SCAN+rVV10 relaxation in VASP, 6 runs (99 to 102 atoms): 433 to 1,970 s each on 16 vCPUs (AMD EPYC, Intel Xeon).", "r²SCAN response to a field in VASP, 4 runs (99 to 102 atoms): 1,066 to 2,966 s each on 16 vCPUs (AMD EPYC, Intel Xeon).", "r²SCAN+rVV10 force constants in VASP, 4 runs (99 to 102 atoms): 770 to 927 s each on 16 vCPUs (AMD EPYC).", "r²SCAN+rVV10 elastic constants in VASP, 6 runs (99 to 102 atoms): 806 to 2,404 s each on 16 vCPUs (AMD EPYC, Intel Xeon).", "HSE06 levels in VASP, 4 runs (99 to 102 atoms): 327 to 380 s each on 16 vCPUs (AMD EPYC).", "r²SCAN optical spectrum in VASP, 4 runs (99 to 102 atoms): 482 to 1,195 s each on 16 vCPUs (AMD EPYC, Intel Xeon)."]}